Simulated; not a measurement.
{"formula": "Na5PaO5", "space_group": "C2/m", "property": "band gap", "method": {"name": "HSE06, without phonons or spin–orbit coupling, but for the values that name the coupling", "program": "dft", "known_error": "In our three tests on gaps that end in an empty f level, HSE06 without spin–orbit coupling lay 0 to 1.1 eV above the measured optical gap."}, "notes": ["The change that spin–orbit coupling makes to the gap is from HSE06 made self-consistent with it.", "Coordinates of k are in the reciprocal axes of the conventional cell.", "The remaining notes are on the crystal's structure and ground state.", "Few compounds of Pa have been made, so a missing competing phase is likelier than usual."], "structure": {"cell": {"a": 11.064, "b": 4.599, "c": 6.623, "beta": 108.7}, "sites": [["Na", "2a", 0, 0, 0], ["Na", "4i", 0.296, 0, 0.1643], ["Na", "4i", 0.3179, 0, 0.6441], ["Pa", "2c", 0, 0, 0.5], ["O", "2d", 0, 0.5, 0.5], ["O", "4i", 0.1395, 0, 0.3358], ["O", "4i", 0.1504, 0, 0.8059]], "relaxed_in": "r²SCAN", "starting_structure": "a calculated one from the Alexandria database"}, "values": {"band_gap_eV": 4.02, "gap_type": "indirect", "valence_top_at": "zone-boundary point k = (1, 0, −0.5)", "conduction_bottom_at": "Γ", "least_direct_gap_eV": 4.07, "least_direct_gap_at": "Γ", "band_gap_with_spin_orbit_eV": 3.74, "least_direct_gap_with_spin_orbit_eV": 3.78}, "ground_state": {"method": "r²SCAN", "program": "dft", "energy_above_hull_meV_per_atom": 0, "band_gap_eV": 2.94, "band_gap_with_spin_orbit_eV": 2.68, "magnetic_order": "none"}, "run_times": {"this_property": ["HSE06 single point with band energies, 2 runs (11 atoms): 24 s (30 k-points, bands at 1 k-point) and 45 s (60 k-points, bands at 4 k-points) on 16 vCPUs.", "HSE06+SOC single point with band energies (11 atoms, 30 k-points, bands at 1 k-point): 92 s on 16 vCPUs (Intel Xeon).", "Together these used 43 vCPU-minutes."]}}